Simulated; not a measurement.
{"title": "Ga(C₂H₅)₃(g) → Ga(C₂H₅)₂* + C₂H₅*, at two top atoms that face each other across a trough (bare Ga and bare As) on GaAs(110)", "sort": "dissociative adsorption", "process": "epitaxy on GaAs from the vapour, or its doping, pretreatment or contamination", "equation": "Ga(C₂H₅)₃(g) → Ga(C₂H₅)₂* + C₂H₅*", "surface": "GaAs(110): unreconstructed, and the face of cleavage rather than the usual one of growth. It is clean. The site is two top atoms that face each other across a trough (Ga and As), which are bare. In the equation, * marks a group on the surface.", "molecules": ["triethylgallium"], "series": [{"series": "dissociative adsorption, as the reaction changes (crystal: GaAs; face: (110); cover of the other sites: none; at two top atoms that face each other across a trough (bare Ga and bare As))", "what_changes": "the reaction", "here": "Ga(C₂H₅)₃(g) → Ga(C₂H₅)₂* + C₂H₅*"}, {"series": "dissociative adsorption, as the site changes (reaction: Ga(C₂H₅)₃(g) → Ga(C₂H₅)₂* + C₂H₅*; crystal: GaAs; face: (110); cover of the other sites: none)", "what_changes": "the site", "here": "at two top atoms that face each other across a trough (bare Ga and bare As)"}, {"series": "dissociative adsorption, as the crystal changes (reaction: Ga(C₂H₅)₃(g) → Ga(C₂H₅)₂* + C₂H₅*; face: (110); cover of the other sites: none; site: two top atoms that face each other across a trough)", "what_changes": "the crystal", "here": "GaAs, at two top atoms that face each other across a trough (bare Ga and bare As)"}], "method": {"slab": "The slab has 5 atomic layers, and was built at the bulk's r²SCAN+rVV10 lattice constants. Its lowest layer is held, as is the underside's ending of H. The top's reconstruction and cover were chosen, and weren't tested against others. For this record DFT relaxed all but the 24 held atoms of the slab's 72 (Ga₃₀As₃₀H₁₂), in a periodic cell of 11.98 by 11.30 Å at 90° (1.35 nm²) that is 27.5 Å high.", "dft": "Plane-wave PAW DFT in our DFT code, with a cutoff of 510 eV (around which the plane waves fade out), a 2×2 mesh of k-points shifted from Γ by 0.5 and 0.5 of a step, Gaussian smearing of 0.02 eV and a dipole correction. Each gas is one molecule in a box, at the same cutoff. Structures were converged on r²SCAN+rVV10's own forces, to 0.03 eV/Å unless a doubt says otherwise, by our optimiser, in which a learned potential only chooses the next point. Each energy is then a single point with a search for lower electronic states, magnetic ones included. The values in HSE06-D3(BJ), rev-vdW-DF2, RPBE and ωB97M-V are such single points on r²SCAN+rVV10's structures, and not those methods' own minima or saddles. RPBE has no dispersion term, so can put a state that dispersion binds, as it does a large adsorbed molecule, far too high.", "search": "Paths were searched with the potential PET-MAD (PET-MAD-S 1.6, learned from r²SCAN without spin), with D3(BJ) added. From 2 choices of reacting atoms it relaxed 120 poses with the bonds half made, tried to climb from 18 of them to saddles, and drove the bonds from 10 other starts, and found 9 paths, repeats included. The choices were of these sorts: Ga(C₂H₅)₂ goes to the Ga atom and C₂H₅ to the As atom; Ga(C₂H₅)₂ goes to the As atom and C₂H₅ to the Ga atom. 3 of the lowest paths were then tried in DFT. The record gives one that runs downhill from the gas if there is one, and otherwise the lowest, preferring those without side reactions. Each saddle has a negative curvature in DFT, and was followed down on both sides. A lower path, or another reaction altogether, may exist. Any barrier between the gas and the path's start wasn't searched for in DFT.", "zero_point_terms": "They are harmonic, from the vibrations of 15 atoms at and around the reacting bonds, with all the others held. Each is for r²SCAN+rVV10's own states, and needn't suit a method whose value is between others. None is given for a value whose free molecule isn't wholly among those atoms.", "warnings": "The optimiser's points go through the program's interface for dynamics, which can warn of a trajectory's energy whenever the search jumps to an unrelated structure. A real change of electronic state at a given structure shows against its single point, and is then listed as a doubt."}, "known_errors": ["This sort of step missed our check against measurements. Against 3 measured activation energies of hydrides' and HCl's sticking on Si(001) and Ge(001), with zero-point terms added and the lowest of our mechanisms for each, r²SCAN+rVV10 was off by 0.33 eV on average (98% of their mean size), and too low in each. On the same structures the error was 0.26 eV (77%) in HSE06-D3(BJ), 0.21 eV (62%) in rev-vdW-DF2, 0.19 eV (57%) in RPBE. An apparent activation energy of sticking is only a rough measure of the saddle's energy from the gas.", "In 94 random steps of this kind, a second search with two to four times the tries found a path more than 0.1 eV lower, or one with no barrier, in 6, where barriers averaged 1.0 eV. Six slower ones hadn't ended, and neither search can find a mechanism that wasn't among its routes.", "On our structures, mostly of non-metals, VASP's single points repeated 133 of r²SCAN+rVV10's barriers to 0.008 eV on average (1% of their mean size), and 159 reaction energies to 0.012 eV (1%). A finer k-mesh moved such values by under 0.01 eV on average (under 1%), and by 0.17 eV at most.", "Energies are electronic ones, extrapolated to no smearing, with no zero-point, thermal or entropy terms and no spin–orbit coupling. They hold for this slab and coverage, and the slab's size wasn't varied for this case."], "reacting_bonds": {"site_and_mechanism": "Ga(C₂H₅)₂ goes to the As atom and C₂H₅ to the Ga atom", "bonds_to_form": ["Ga73–As8", "C74–Ga5"], "bonds_to_break": ["Ga73–C74"]}, "outcome": "One saddle was found on the path.", "values": [{"quantity": "barrier", "definition": "The energy of the saddle less that of the path's start.", "eV": {"r²SCAN+rVV10": 0.02, "HSE06-D3(BJ)": 0.02, "rev-vdW-DF2": 0.04, "RPBE": 0.06, "ωB97M-V": 0.05}, "agreement": "The slab's 4 methods with dispersion span 0.03 eV.", "zero_point_term_to_add_eV": {"r²SCAN+rVV10": -0.02}}, {"quantity": "saddle's energy from the gas", "definition": "The energy of the saddle less that of the reactants apart. It's negative where the saddle lies below the gas's level.", "eV": {"r²SCAN+rVV10": -1.32, "HSE06-D3(BJ)": -1.5, "rev-vdW-DF2": -1.02, "RPBE": 0.41, "ωB97M-V": -1.28}, "agreement": "The slab's 4 methods with dispersion agree on the sign, and span 0.48 eV, or 36% of r²SCAN+rVV10's value. RPBE, without dispersion, has the opposite sign to r²SCAN+rVV10."}, {"quantity": "reverse barrier", "definition": "The energy of the saddle less that of the path's end.", "eV": {"r²SCAN+rVV10": 0.2, "HSE06-D3(BJ)": 0.2, "rev-vdW-DF2": 0.18, "RPBE": 0.22, "ωB97M-V": 0.24}, "agreement": "The slab's 4 methods with dispersion span 0.06 eV, or 30% of r²SCAN+rVV10's value.", "zero_point_term_to_add_eV": {"r²SCAN+rVV10": -0.03}}, {"quantity": "largest rise", "definition": "Each method's own largest rise from one state to a later one, between the reactants and the products, among the states that it calculated. In r²SCAN+rVV10 it's from the path's start to the saddle.", "eV": {"r²SCAN+rVV10": 0.02, "HSE06-D3(BJ)": 0.02, "rev-vdW-DF2": 0.04, "RPBE": 0.41, "ωB97M-V": 0.05}, "agreement": "The slab's 4 methods with dispersion span 0.03 eV.", "zero_point_term_to_add_eV": {"r²SCAN+rVV10": -0.02}}, {"quantity": "adsorption energy", "definition": "The energy of the path's start less that of the reactants apart. It's negative where the gas binds, before it reacts. Only places near the reacting sites were searched.", "eV": {"r²SCAN+rVV10": -1.33, "HSE06-D3(BJ)": -1.53, "rev-vdW-DF2": -1.06, "RPBE": 0.35, "ωB97M-V": -1.32}, "agreement": "The slab's 4 methods with dispersion agree on the sign, and span 0.47 eV, or 35% of r²SCAN+rVV10's value. RPBE, without dispersion, has the opposite sign to r²SCAN+rVV10."}, {"quantity": "reaction energy", "definition": "The energy of the path's end less that of the reactants apart. It's negative where the step releases energy. The product is the minimum in which this path ends, and may not be the lowest.", "eV": {"r²SCAN+rVV10": -1.51, "HSE06-D3(BJ)": -1.7, "rev-vdW-DF2": -1.21, "RPBE": 0.19, "ωB97M-V": -1.51}, "agreement": "The slab's 4 methods with dispersion agree on the sign, and span 0.49 eV, or 32% of r²SCAN+rVV10's value. RPBE, without dispersion, has the opposite sign to r²SCAN+rVV10."}], "rate_constants": {"about": "log₁₀ of rates in s⁻¹ over one saddle at one site, by harmonic transition-state theory. Each takes its method's energies, and r²SCAN+rVV10's quantum vibrations of the atoms that the zero-point terms cover, with those under 50 cm⁻¹ raised to that. The spread is that of the methods with dispersion. It isn't the whole error, since tunnelling, other paths, anharmonic motion and the other atoms' entropy are left out. None is given where a barrier is too low for the theory, or from a molecule that the method binds by under 3kT. They haven't been checked against measurements, and aren't rates of growth or etching.", "tables": [{"of": "Backwards from the path's end over the saddle.", "rates": [{"celsius": 400, "log10_per_second": {"r²SCAN+rVV10": 11.4, "HSE06-D3(BJ)": 11.4, "rev-vdW-DF2": 11.6, "RPBE": 11.3, "ωB97M-V": 11.2}, "spread_in_decades": 0.4}, {"celsius": 550, "log10_per_second": {"r²SCAN+rVV10": 11.7, "HSE06-D3(BJ)": 11.7, "rev-vdW-DF2": 11.8, "RPBE": 11.6, "ωB97M-V": 11.5}, "spread_in_decades": 0.3}, {"celsius": 700, "log10_per_second": {"r²SCAN+rVV10": 11.9, "HSE06-D3(BJ)": 11.9, "rev-vdW-DF2": 12.0, "RPBE": 11.8, "ωB97M-V": 11.7}, "spread_in_decades": 0.3}]}]}, "states": {"about": "All of these are r²SCAN+rVV10's, unless a key names another method. An atom's number is its place in the cell, and a bonded neighbour is any atom within about 1.3 times the sum of the covalent radii, which at a saddle can be a mere contact. Energies count from the surface before the step, with any arriving gas far away. An imaginary wavenumber is from DFT's curvature along a direction that the optimiser's model gave, so its size is a lower limit. Stiff vibrations are the harmonic ones above 1300 cm⁻¹, of the atoms around the reacting bonds alone. A slab's gap and edges are those of the whole thin slab at its k-points, surface states and underside included, so they aren't the material's own. Those points omit Γ, so they can overstate even the slab's gap, and serve only to compare states. Where a molecule has no bound empty level, its LUMO is a state of its box. The dipole is the whole cell's, and is positive where its positive end is on top.", "in_order": [{"state": "the surface before the step", "is": "a minimum", "bonded_neighbours_Å": {"Ga5": "As17 2.41, As2 2.42, As3 2.42", "As8": "Ga11 2.42, Ga10 2.42, Ga20 2.47"}, "bader_charges_e": {"Ga5": 0.68, "As8": -0.63}, "gap_eV": {"r²SCAN+rVV10": 1.73, "HSE06-D3(BJ)": 2.11}, "band_edges_from_the_vacuum_eV": {"r²SCAN+rVV10": {"highest_filled": -5.48, "lowest_empty": -3.75}, "HSE06-D3(BJ)": {"highest_filled": -5.66, "lowest_empty": -3.54}}, "dipole_e_Å": -0.12}, {"state": "the arriving gas", "is": "a molecule of GaC₆H₁₅", "lengths_Å": {"Ga73–C74": 1.97}, "stiff_vibrations_per_cm": [1448, 3007, 3053], "bonded_neighbours_Å": {"Ga73": "C81 1.97, C74 1.97, C88 1.97", "C74": "H79 1.09, H80 1.10, C75 1.53, Ga73 1.97"}, "bader_charges_e": {"Ga73": 1.27, "C74": -0.36}, "homo_lumo_gap_eV": {"r²SCAN+rVV10": 4.66, "HSE06-D3(BJ)": 5.38}}, {"state": "the path's start", "is": "a minimum", "energy_eV": -1.33, "lengths_Å": {"Ga73–As8": 2.61, "C74–Ga5": 2.53, "Ga73–C74": 2.06}, "stiff_vibrations_per_cm": [1418, 2956, 3063], "bonded_neighbours_Å": {"Ga5": "As17 2.44, As2 2.45, As3 2.45", "As8": "Ga11 2.42, Ga10 2.43, Ga20 2.47, Ga73 2.61", "Ga73": "C81 1.99, C88 1.99, C74 2.06, As8 2.61", "C74": "H80 1.09, H79 1.10, C75 1.53, Ga73 2.06"}, "bader_charges_e": {"Ga5": 0.78, "As8": -0.76, "Ga73": 1.22, "C74": -0.42, "sum over the atoms from the gas": -0.09}, "gap_eV": {"r²SCAN+rVV10": 1.81, "HSE06-D3(BJ)": 2.2}, "dipole_e_Å": 0.04}, {"state": "the saddle", "is": "a saddle", "energy_eV": -1.32, "lengths_Å": {"Ga73–As8": 2.58, "C74–Ga5": 2.32, "Ga73–C74": 2.13}, "angles_deg": {"C74–Ga73–As8": 100, "Ga73–C74–Ga5": 148}, "imaginary_wavenumber_per_cm": 155, "stiff_vibrations_per_cm": [1400, 3025, 3136], "bonded_neighbours_Å": {"Ga5": "C74 2.32, As17 2.46, As2 2.46, As3 2.46", "As8": "Ga11 2.42, Ga10 2.43, Ga20 2.48, Ga73 2.58", "Ga73": "C81 1.98, C88 1.99, C74 2.13, As8 2.58", "C74": "H80 1.09, H79 1.09, C75 1.52, Ga73 2.13, Ga5 2.32"}, "bader_charges_e": {"Ga5": 0.81, "As8": -0.78, "Ga73": 1.21, "C74": -0.5, "sum over the atoms from the gas": -0.04}, "gap_eV": {"r²SCAN+rVV10": 1.79, "HSE06-D3(BJ)": 2.19}, "dipole_e_Å": 0.14}, {"state": "the path's end", "is": "a minimum", "energy_eV": -1.51, "lengths_Å": {"Ga73–As8": 2.49, "C74–Ga5": 2.04, "Ga73–C74": 2.62}, "stiff_vibrations_per_cm": [1427, 2892, 3053], "bonded_neighbours_Å": {"Ga5": "C74 2.04, As3 2.48, As2 2.48, As17 2.48", "As8": "Ga11 2.43, Ga10 2.44, Ga73 2.49, Ga20 2.51", "Ga73": "C81 1.97, C88 1.97, As8 2.49", "C74": "H80 1.09, H79 1.11, C75 1.52, Ga5 2.04"}, "bader_charges_e": {"Ga5": 0.88, "As8": -0.82, "Ga73": 1.17, "C74": -0.37, "sum over the atoms from the gas": 0.0}, "gap_eV": {"r²SCAN+rVV10": 1.73, "HSE06-D3(BJ)": 2.13}, "dipole_e_Å": 0.33}]}, "structures": {"about": "Positions in Å of the reacting groups and the atoms that hold them, with the vacuum along +z. The slab is periodic in its plane, so two bonded atoms may be printed a cell apart. The minima and saddles are r²SCAN+rVV10's.", "the path's start": "As2 3.99 1.08 15.47; As3 7.98 1.17 15.53; Ga5 5.96 2.47 15.06; As8 4.02 6.91 15.32; Ga10 1.93 8.04 14.82; Ga11 6.07 8.06 14.80; As17 6.00 4.13 13.26; Ga20 4.01 5.53 13.27; Ga73 4.55 5.76 17.60; C74 5.57 4.08 16.98; C75 5.83 3.19 18.19; H76 6.34 2.25 17.96; H77 6.46 3.72 18.91; H78 4.90 2.94 18.69; H79 4.78 3.72 16.30; H80 6.46 4.45 16.46; C81 2.75 5.25 18.27; C82 2.07 4.11 17.51; H83 1.06 3.89 17.87; H84 1.97 4.38 16.44; H85 2.65 3.18 17.57; H86 2.86 4.97 19.32; H87 2.11 6.14 18.26; C88 5.66 7.11 18.55; C89 5.39 8.58 18.23; H90 5.96 9.26 18.87; H91 5.69 8.84 17.20; H92 4.34 8.84 18.31; H93 5.46 6.94 19.61; H94 6.71 6.88 18.39", "the saddle": "As2 3.99 1.08 15.47; As3 7.97 1.17 15.54; Ga5 5.95 2.53 15.15; As8 4.02 6.93 15.31; Ga10 1.92 8.05 14.81; Ga11 6.09 8.07 14.79; As17 6.00 4.11 13.27; Ga20 4.02 5.53 13.26; Ga73 4.51 5.76 17.55; C74 5.56 4.03 16.87; C75 5.79 3.20 18.13; H76 6.52 2.40 18.01; H77 6.15 3.83 18.95; H78 4.86 2.74 18.46; H79 4.68 3.84 16.26; H80 6.40 4.56 16.42; C81 2.75 5.19 18.27; C82 2.04 4.09 17.50; H83 1.05 3.85 17.90; H84 1.88 4.40 16.45; H85 2.62 3.16 17.50; H86 2.91 4.87 19.31; H87 2.11 6.08 18.33; C88 5.71 6.99 18.55; C89 5.48 8.48 18.31; H90 6.09 9.11 18.97; H91 5.74 8.78 17.28; H92 4.43 8.77 18.45; H93 5.53 6.77 19.61; H94 6.75 6.73 18.34", "the path's end": "As2 4.00 1.08 15.48; As3 7.95 1.16 15.53; Ga5 5.95 2.60 15.30; As8 4.01 6.99 15.24; Ga10 1.88 8.09 14.79; Ga11 6.13 8.10 14.77; As17 6.00 4.08 13.31; Ga20 4.03 5.48 13.24; Ga73 4.27 6.02 17.52; C74 5.66 3.90 16.84; C75 5.76 3.27 18.22; H76 6.75 2.85 18.37; H77 5.58 3.97 19.05; H78 5.04 2.44 18.33; H79 4.62 4.18 16.56; H80 6.35 4.73 16.69; C81 2.64 5.22 18.27; C82 1.99 4.08 17.51; H83 1.05 3.76 17.96; H84 1.76 4.38 16.48; H85 2.65 3.20 17.48; H86 2.88 4.92 19.30; H87 1.93 6.06 18.36; C88 5.66 7.00 18.53; C89 5.58 8.51 18.36; H90 6.32 9.03 18.98; H91 5.78 8.82 17.33; H92 4.60 8.92 18.62; H93 5.51 6.73 19.58; H94 6.64 6.63 18.24"}, "run_times": ["relaxations with the learned potential PET-MAD and D3(BJ) (72 atoms): 32 s on 8 vCPUs (AMD EPYC).", "search for the step's paths with the learned potential PET-MAD and D3(BJ) (94 atoms): 2,306 s on 16 vCPUs (AMD EPYC).", "r²SCAN+rVV10 relaxation in our DFT code, with the learned potential PET-MAD choosing the steps, 4 runs (72 to 94 atoms): 72 to 465 s each on 16 vCPUs (AMD EPYC, Intel Xeon).", "r²SCAN+rVV10 single point in our DFT code, with a search for lower electronic states, 7 runs (72 to 94 atoms): 136 to 400 s each on 16 vCPUs (AMD EPYC, AMD EPYC 9755, Intel Xeon, Intel Xeon Platinum 8488C).", "r²SCAN+rVV10 relaxation of a molecule in our DFT code, with the learned potential PET-MAD choosing the steps (22 atoms): 70 s on 8 vCPUs (AMD EPYC).", "r²SCAN+rVV10 single point of a molecule in our DFT code, with a search for lower electronic states (22 atoms): 33 s on 8 vCPUs (AMD EPYC).", "r²SCAN+rVV10 search for saddles and their ends in our DFT code, with the learned potential PET-MAD choosing the steps (94 atoms): 839 s on 16 vCPUs (AMD EPYC).", "rev-vdW-DF2 single point of a molecule in our DFT code, with a search for lower electronic states (22 atoms): 21 s on 8 vCPUs (AMD EPYC).", "RPBE single point of a molecule in our DFT code, with a search for lower electronic states (22 atoms): 14 s on 8 vCPUs (AMD EPYC).", "HSE06-D3(BJ) single point of a molecule in our DFT code, with a search for lower electronic states (22 atoms): 16 s on one H200.", "ωB97M-V single point of a molecule in our DFT code, with a search for lower electronic states (22 atoms): 17 s on one H200.", "rev-vdW-DF2 single point in our DFT code, with a search for lower electronic states (72 atoms): 117 s on 16 vCPUs (AMD EPYC).", "RPBE single point in our DFT code, with a search for lower electronic states (72 atoms): 109 s on 16 vCPUs (AMD EPYC).", "HSE06-D3(BJ) single point in our DFT code, with a search for lower electronic states (72 atoms): 21 s on one H200.", "ωB97M-V single point in our DFT code, with a search for lower electronic states (72 atoms): 57 s on one H200.", "rev-vdW-DF2 single points on 3 structures in our DFT code, with a search for lower electronic states (94 atoms): 647 s on 16 vCPUs (Intel Xeon).", "RPBE single points on 3 structures in our DFT code, with a search for lower electronic states (94 atoms): 380 s on 16 vCPUs (AMD EPYC).", "HSE06-D3(BJ) single points on 3 structures in our DFT code, with a search for lower electronic states (94 atoms): 80 s on one H100.", "ωB97M-V single points on 3 structures in our DFT code, with a search for lower electronic states (94 atoms): 193 s on one H100.", "r²SCAN+rVV10 force constants by finite differences in our DFT code, 4 runs (72 to 94 atoms): 1,142 to 2,991 s each on 16 vCPUs (AMD EPYC, Intel Xeon, Intel Xeon 6975P-C).", "r²SCAN+rVV10 force constants by finite differences in our DFT code (22 atoms): 236 s on 8 vCPUs (AMD EPYC)."]}